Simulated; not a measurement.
{"formula": "BaDy2CuO5", "space_group": "Pnma", "property": "the electronic and static permittivities, Born charges and optical vibrations at Γ", "method": {"name": "the dielectric response, starting from the crystal as relaxed in HSEsol", "program": "Our DFT code and perhaps", "run_in": "HSEsol", "as_run": ["Our DFT code calculated the response to a field by perturbation theory in HSEsol, for the relaxed crystal, in its magnetic order and averaged over that order's domains."], "by_quantity": ["birefringence: HSEsol, of the electrons alone, at long wavelengths; in size", "refractive index: HSEsol, of the electrons alone, at long wavelengths"], "in_general": "Perturbation theory gives the electronic permittivity and, except in most magnets, the Born charges. Where it can't take the ground state's functional, another stands in. Harmonic vibrations give the ions' part. Against measurements, r²SCAN's electronic permittivity was typically 5% off (HSE06's 2%), at worst 31% high or 66% low, and the top frequency 3%. Across 120 crystals, r²SCAN's static permittivity was typically 4% off below 20, and 21% above. Our DFT code gives the electrons' response and force constants. A repeat uses VASP. Our own scripts take slopes where runs give only forces or Berry phases, impose symmetry and sum rules, find the modes, and apply Gonze and Lee's formulas.", "caveats": ["Our PAW files hold the 4f electrons of Dy in the core, as those of a trivalent ion, so its 4f moments and levels are left out unless a method treats that shell by name."]}, "structure": {"cell": {"a": 12.027, "b": 5.596, "c": 7.065}, "sites": [["Ba", "4c", 0.0953, 0.25, 0.0691], ["Dy", "4c", 0.2116, 0.25, 0.6157], ["Dy", "4c", 0.4258, 0.25, 0.8968], ["Cu", "4c", 0.3399, 0.25, 0.2862], ["O", "4c", 0.4001, 0.25, 0.5802], ["O", "8d", 0.0675, 0.5075, 0.6652], ["O", "8d", 0.2276, 0.0048, 0.3553]], "relaxed_in": "HSEsol", "starting_structure": "a measured one from the Crystallography Open Database"}, "values": {"electronic_permittivity": 4.29, "static_permittivity": null, "refractive_index": 2.07, "birefringence": 0.061, "lowest_optical_vibration_at_Γ_in_cm⁻¹": null, "highest_vibration_at_Γ_without_the_longitudinal_shift_in_cm⁻¹": null, "highest_vibration_at_Γ_with_the_longitudinal_shift_in_cm⁻¹": null}, "notes_on_the_results": {"notes": ["Our DFT code calculated the response to a field by perturbation theory in HSEsol, for the relaxed crystal, in its magnetic order and averaged over that order's domains.", "Electronic permittivity ε∞, with the ions held: 4.39 along a, 4.33 along b and 4.14 along c, with a mean of 4.29. Well below the gap and above the vibrations, the mean gives a refractive index of 2.070, and the birefringence is 0.061.", "Born charges in e, as means over directions, with their range over an element's sites: Ba +2.79, Dy +3.70 to +3.97, Cu +1.74, O −2.61 to −2.37.", "The run for the vibrations at Γ was stopped at our time limit, so neither they nor the static permittivity are given."]}, "run_times": {"this_calculation": ["Our DFT code, HSEsol DFPT Γ-point phonons with their ground state, unfinished (72 atoms, 4 k-points, spin-polarised): 10 h on 32 vCPUs (AMD EPYC).", "Our DFT code, HSEsol single point (72 atoms, 6 k-points, spin-polarised): 3.0 h on 16 vCPUs (AMD EPYC).", "Our DFT code, HSEsol DFPT permittivity and Born charges with their ground state (72 atoms, 6 k-points, spin-polarised): 9.2 h on 32 vCPUs (AMD EPYC).", "Together these used 662 vCPU-hours."]}}